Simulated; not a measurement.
{"property": "core-level binding energies and their shifts (XPS)", "surface": "bare α-Al₂O₃(1-102)", "species": "HF (hydrogen fluoride), after a reaction on the surface. It is split into F (bonded to the surface's Al) and H (bonded to the surface's O). Within the adsorbate 1 F–H bond opened.", "structure_from": "r²SCAN+rVV10 in our DFT code relaxed it, after a search with a learned potential. That search was for the whole adsorbate and met this product on the way, so other products may lie lower, and the barrier to it wasn't calculated. In that functional it lies at -2.25 eV from the clean slab and the free adsorbate.", "series": ["Core levels of the products of the adsorption of the hydrides of C, N, O and F on bare α-Al₂O₃(1-102), changing the element", "Core levels of the products of the adsorption of the hydrogen halides on bare α-Al₂O₃(1-102), changing the halogen", "Core levels of the products of the adsorption of HF on bare Al₂O₃, changing its form and face", "Core levels of the products of the adsorption of HF on α-Al₂O₃(1-102), changing how the surface is ended"], "slab": "The slab was cut from the bulk crystal, with 3 layers of five planes, of which the lowest is held. Its back is bare and relaxed. Here its cell has 90 O, 60 Al, F and H in all, on 1.22 nm², which makes 0.82 of the added species per nm².", "definition": "A binding energy is the energy that takes one electron out of that atom's core shell, with the other electrons relaxed and the nuclei held, as in the main line of an X-ray photoelectron spectrum (XPS). It counts from the clean face's vacuum level, with the substrate's own lines held where they are on the clean face, as spectra are aligned in practice. A measured spectrum counts from the sample's Fermi level, and so lies several eV lower, so it's the distances between the lines here, the substrate's included, that compare with one. A shift is this line less the other, so that a positive one is a higher binding energy. Its initial-state part is the change in the depth of the shell's Kohn–Sham level without a hole, and its final-state part is the rest, which is negative where the hole is better screened. Satellites, multiplets and vibrations are left out.", "method": "Plane-wave PAW DFT in VASP 6.6.1, in r²SCAN, HSE06 and PBEsol, all on that one structure, with a cutoff of 450 eV, real-space projectors, Gaussian smearing of 0.05 eV, the Γ point, and the Coulomb kernel cut off across the vacuum. The PAW files are O, Al_GW, F and H. Each energy is the difference of two self-consistent total energies, with and without the hole (ΔSCF). The hole is spherical and has no spin, and the rest of the core is frozen. The runs have no spin. The electron leaves the slab. Our own classical correction turns the thin slab, with a hole in every cell, into a thick solid with one hole. It treats the hole as a charge in a layered dielectric (after Komsa and Pasquarello, Phys. Rev. Lett. 110, 095505, 2013), whose permittivity is the slab's own answer to a field in r²SCAN. With a hole the bands' fillings are held, with few or no empty bands, so VASP's warnings of too few bands and of their order are expected. The energy is minimised until a step gains under 3 meV, or for at most 16 steps (twice, if those still gain over 30), in PBEsol from the ground state's orbitals, and then in each other functional from the last one's. That aims at the state which grows out of the ground state, though where the hole pulls an empty level down, electrons can drift into it. Charges are Bader's, from critic2, and count the hole's own. They're only a rough guide to a shift, since a hole makes its atom's basin swell, and the border between two atoms of one element moves easily. So a species' gain of Bader electrons overstates what the hole draws from the slab, most of all where its atom is bonded to the surface. A bond here is a distance within about 0.4 Å of the sum of two covalent radii.", "scale": "The calculation gives only differences, so each functional is made to match one measured line of each element, which no shift depends on: F 1s at 694.31 eV in HF gas (as given by Beach, 1985); Al 2p3/2 at 72.7 eV from the Fermi level in aluminium (as given by Preobrajenski et al., 2021), with HSE06 made to match r²SCAN on AlCl3 gas instead; O 1s at 539.9 eV in H2O gas (as given by Ozaki et al., 2016). ", "known_errors": "Our lab check was on OH, water and small molecules on oxides, half of them on TiO₂. r²SCAN missed 14 measured shifts between two lines of one element in one sample by 0.30 eV on average, or 11% of their mean size (HSE06 by 0.31 eV and PBEsol by 0.29 eV), and by 1.1 at most, and had the right sign in 14 of the 14 of 0.2 eV or more. It missed 4 distances between lines of unlike elements by 0.34 eV on average, or 0.16% (HSE06 by 0.26 eV and PBEsol by 0.53 eV), and by 0.5 at most. That met our own marks. It had no case like this one, with such a species on this sort of substrate, so these values' errors may be larger. The scale of Al is set in a metallic crystal, and carries over to other materials less well. On such scales r²SCAN's binding energies of gases were off from measurements by -0.1 to +0.1 eV for Sn, -1.2 to -0.3 eV for Ti, -1.1 to -0.3 eV for Cr, +0.3 to +0.4 eV for Fe and +0.2 to +0.9 eV for Co (at most 0.3%), and no other element was tested. A distance between such a line and another element's has that error too, and shifts between like compounds should be surer. On the molecules by which we chose the PAW files, r²SCAN's shifts differed on average from those of all-electron PySCF, whose whole core relaxes, by 0.03 eV for F (3%; 8 molecules; 0.01 eV in the final-state part alone), 0.15 eV for Al (6%; 6 molecules; 0.09 eV in the final-state part alone) and 0.03 eV for O (2%; 8 molecules; 0.05 eV in the final-state part alone). In tests on a few insulators and semiconductors, a line moved by 0.03 eV on average and 0.16 at most with the holes twice as far apart, at the same coverage (21 holes, in PBEsol); by 0.03 eV on average and 0.10 at most with a thicker slab (9 holes, in PBEsol); by 0.01 eV on average and 0.08 at most with a finer k-mesh (15 holes, in PBEsol); by 0.03 eV on average and 0.13 at most with a cutoff of 600 eV and exact projectors (9 holes, in r²SCAN). Between our thin slabs of one compound, the distance of the substrate's own lines from each other varies by up to about 0.4 eV (0.7 in SrTiO₃). No shift of a surface species from a free molecule was checked against measurements, and such a one also has the error of the face's vacuum level. The lines are for this coverage, and include the field of the species in the other cells. In three PBEsol tests outside metals, a quarter of the coverage moved a line by 0.14 to 0.37 eV, or 14 to 27% of the species' change to the vacuum level. A line also depends on its structure: bonds 0.02 Å shorter moved one molecule's Hf 4f by 0.22 eV.", "substrate": {"about": "Its own lines are of a hole on one atom near the clean slab's middle, which is only 4 Å under its outermost atoms, moved by their initial-state shifts to the mean of that element's atoms there.", "binding_energy_eV": {"Al 2p3/2": {"r²SCAN": 79.17, "HSE06": 79.05, "PBEsol": 78.95}, "O 1s": {"r²SCAN": 536.02, "HSE06": 535.91, "PBEsol": 536.13}}, "standard_deviation_of_those_atoms'_levels_in_r²SCAN_eV": {"Al": 0.0, "O": 0.06}, "electronic_permittivity_in_the_slab's_middle_in_r²SCAN": 3.1, "change_of_the_vacuum_level_from_the_clean_face's_in_r²SCAN_eV": 0.3}, "lines": [{"line": "F 1s", "atom": "F1", "which_is": "F, bonded to Al of the surface", "atoms_like_it_with_itself": 1, "bond_lengths_ang": {"surface Al": [1.72]}, "hydrogen_bonds": ["accepted from O, 1.75 Å from the H"], "height_over_the_clean_face's_outermost_heavy_atom_ang": 1.4, "binding_energy_eV": {"r²SCAN": 689.71, "HSE06": 689.6, "PBEsol": 689.76}, "shifts": [{"from": "free HF's F bonded to H", "eV": {"r²SCAN": -4.6, "HSE06": -4.71, "PBEsol": -4.55}, "initial-state_part_in_r²SCAN_eV": -1.92, "final-state_part_in_r²SCAN_eV": -2.68}], "in_r²SCAN": {"bader_charge_without_and_with_the_hole_e": [-0.86, -0.01], "species'_gain_of_bader_electrons_with_the_hole": 0.15, "correction_for_the_hole's_images_already_included_eV": 2.79}}, {"line": "Al 2p3/2", "atom": "Al2", "which_is": "surface Al bonded to 5 O, and to F of the species", "atoms_like_it_with_itself": 1, "bond_lengths_ang": {"O": [1.79, 1.83, 2.04, 2.11, 2.23], "species F": [1.72]}, "height_over_the_clean_face's_outermost_heavy_atom_ang": 0.0, "binding_energy_eV": {"r²SCAN": 79.21, "HSE06": 79.13, "PBEsol": 79.0}, "shifts": [{"from": "the substrate's own line", "eV": {"r²SCAN": 0.03, "HSE06": 0.09, "PBEsol": 0.05}, "initial-state_part_in_r²SCAN_eV": -0.38, "final-state_part_in_r²SCAN_eV": 0.41}], "in_r²SCAN": {"bader_charge_without_and_with_the_hole_e": [2.52, 2.97], "correction_for_the_hole's_images_already_included_eV": 2.6}}, {"line": "O 1s", "atom": "O3", "which_is": "surface O bonded to H and 3 Al", "atoms_like_it_with_itself": 1, "bond_lengths_ang": {"H": [0.99], "Al": [1.87, 1.97, 2.2]}, "hydrogen_bonds": ["donated to F, 1.75 Å from the H"], "height_over_the_clean_face's_outermost_heavy_atom_ang": 0.2, "binding_energy_eV": {"r²SCAN": 537.96, "HSE06": 537.88, "PBEsol": 537.96}, "shifts": [{"from": "the substrate's own line", "eV": {"r²SCAN": 1.95, "HSE06": 1.98, "PBEsol": 1.83}, "initial-state_part_in_r²SCAN_eV": 1.39, "final-state_part_in_r²SCAN_eV": 0.56}], "in_r²SCAN": {"bader_charge_without_and_with_the_hole_e": [-1.54, -0.96], "correction_for_the_hole's_images_already_included_eV": 2.61}}], "agreement_of_the_functionals": {"shifts_whose_sign_they_agree_on": 2, "shifts_whose_sign_they_disagree_on": 0, "other_shifts_within_0.1_eV_of_zero_in_one_or_more": 1, "their_mean_span": "0.12 eV, or 6% of the shifts' mean size"}, "clean_face's_top_atoms'_binding_energies_in_r²SCAN_eV": ["O bonded to 3 Al, 0.0 Å deep: 535.25", "Al bonded to 5 O, 0.4 Å deep: 79.54", "O bonded to 4 Al, 0.9 Å deep: 536.36", "Al bonded to 6 O, 1.7 Å deep: 79.37", "O bonded to 4 Al, 2.1 Å deep: 536.14"], "structure": {"about": "In Å, with z along the outward normal. The atoms with lines are numbered, and the rest of the species and the slab's nearest atoms follow.", "cell_ang": [[10.798, 0.0, 0.0], [0.674, 11.272, 0.0], [0.0, 0.0, 21.0]], "atoms": ["F1 0.00 0.00 0.00", "Al2 0.78 -0.62 -1.41", "O3 -1.64 1.69 -1.22", "H -1.30 1.01 -0.60", "O 2.56 -0.57 -1.36", "O 0.61 -2.44 -1.36", "Al -3.41 1.58 -1.81", "Al -0.19 2.88 -1.83", "O 0.56 1.19 -2.32", "O -1.11 -0.86 -2.32", "Al -1.13 0.78 -3.15", "O 1.15 -1.27 -3.50", "O -1.01 2.76 -3.48", "Al -0.29 -2.46 -3.04", "O -3.57 -0.17 -1.36", "O -1.13 4.32 -1.39", "O -2.96 0.98 -3.49", "O -3.56 3.37 -2.28", "Al 2.91 -1.40 -3.03", "Al -2.09 4.24 -3.06", "Al 2.09 1.96 -3.07", "Al 3.90 0.58 -1.77", "Al 1.48 -3.91 -1.77", "O 3.20 0.54 -3.51", "O 3.03 2.09 -1.39", "O 3.12 -3.12 -2.29", "Al -2.70 -1.67 -1.78"]}, "run_times": ["the ground state of a slab in VASP, in PBEsol and then r²SCAN and then HSE06, with its answer to a field (152 atoms): 1,522 s on 16 vCPUs (AMD EPYC).", "a core hole of a slab in VASP, in PBEsol and then r²SCAN and then HSE06, 3 runs (152 atoms): 720 to 906 s each on 16 vCPUs (AMD EPYC, Intel Xeon)."]}